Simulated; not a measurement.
{"formula": "MgAu5As", "space_group": "P4/mmm", "property": "band gap", "method": {"name": "HSE06, without phonons or spin–orbit coupling, but for the values that name the coupling", "program": "dft", "known_error": "In our tests HSE06 closed several narrow gaps, of up to 0.3 eV, and an optical one of 0.75 eV. A zero can also be false where the real crystal has a lower symmetry."}, "values": {"band_gap_eV": 0.0, "band_gap_with_spin_orbit_eV": 0.0}, "structure": {"cell": {"a": 4.154, "c": 7.537}, "sites": [["Mg", "1a", 0, 0, 0], ["Au", "1c", 0.5, 0.5, 0], ["Au", "4i", 0, 0.5, 0.2642], ["As", "1d", 0.5, 0.5, 0.5]], "relaxed_in": "r²SCAN", "starting_structure": "a calculated one from the Alexandria database"}, "ground_state": {"method": "r²SCAN", "program": "dft", "energy_above_hull_meV_per_atom": 115, "band_gap_eV": 0.0, "band_gap_with_spin_orbit_eV": 0.0, "magnetic_order": "none"}, "notes_on_the_results": {"notes": ["When HSE06 is made self-consistent with spin–orbit coupling, there is still no gap."]}, "run_times": {"this_property": ["HSE06 single point with band energies (7 atoms, 128 k-points, bands at 6 k-points): 21 s on 16 vCPUs (AMD EPYC).", "r²SCAN+SOC single point with band energies (7 atoms, 192 k-points, with a search for the band edges over many further k-points): 13 s on 16 vCPUs (AMD EPYC).", "HSE06+SOC single point with band energies (7 atoms, 128 k-points, bands at 1 k-point): 2.5 min on 16 vCPUs (AMD EPYC).", "Together these used 50 vCPU-minutes."]}}